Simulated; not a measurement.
{"formula": "Co", "space_group": "P6_3/mmc", "property": "magnetocrystalline anisotropy and orbital moments", "method": {"name": "r²SCAN with spin–orbit coupling, in the projected form, by second variation, summed by tetrahedra", "program": "dft", "known_error": "On 20 ferromagnetic metals in our tests, given their measured structures and orders, it had the measured easy direction for 16 and the anisotropy constant within a factor of two for 10, but another order can reverse its sign. r²SCAN has no unique form for spins that can tilt. On 60 random magnets with small cells, in the DFT code but with smearing, older PAW data and coarser k-meshes, the spin–orbit part in its multicollinear form, which we trust less, differed from the projected form's by a median of 21%, and had the other sign for 6. In the projected form, second variation came within 10% of self-consistent runs for 56 of the 58 of those that had both."}, "notes": ["The anisotropy field is 2K/M, the magnetic hardness is √(K/μ₀M²), and the bound on the energy product is for a coercivity as large as that field.", "The anisotropy is for 0 K, and includes the dipolar energy. We haven't tested the orbital moments against measurements.", "The remaining notes are on the crystal's structure and ground state.", "A real form can lie above another if it is made at high pressure or temperature. DFT can also misrank two forms, as r²SCAN puts rutile above anatase, and hcp Co above bcc.", "r²SCAN can give a metal moments that are too large, or that the real one lacks, and can choose the wrong order."], "values": {"anisotropy_constant_MJ_per_m3": 0.85, "anisotropy_energy_meV_per_magnetic_atom": 0.056, "easy_axis": "c", "direction_is_clear_of_the_k_point_error": true, "anisotropy_field_T": 1.1, "magnetic_hardness_parameter": 0.54, "bound_on_the_energy_product_kJ_per_m3": 723, "spin_magnetisation_T": 1.91, "orbital_moments_μB": {"spins along c": {"Co": 0.09}, "spins along a": {"Co": 0.086}}}, "measured": ["The measured direction of the moments is along c (quoted by Aas et al., arXiv:1304.1353, 2013).", "A measured direction is that of the real order, which may not be the calculated one, and can change with temperature.", "Measured: magnetic anisotropy constant 0.41 MJ/m³ (hexagonal, 298 K, K1).", "Measured: magnetic anisotropy constant 0.41 MJ/m³ (hcp, K1, uniaxial).", "Measured: saturation magnetisation 1.81 T (bulk).", "Measured: saturation magnetisation 1.759 T (hexagonal).", "Measured: saturation magnetisation 1.817 T (low-temperature limit)."], "structure": {"cell": {"a": 2.471, "c": 4.018}, "sites": [["Co", "2c", "1/3", "2/3", 0.25]], "relaxed_in": "r²SCAN", "starting_structure": "a measured one from the Crystallography Open Database"}, "ground_state": {"method": "r²SCAN", "program": "dft", "energy_above_hull_meV_per_atom": 34, "magnetic_order": "ferromagnetic"}, "notes_on_the_results": {"notes": ["Spin–orbit coupling is added to the collinear state by second variation. In r²SCAN the spin moments within atomic spheres are Co 1.88 μB.", "The easy axis is c. Spins at right angles to it, along a, cost 0.056 meV per magnetic atom more, so K = 0.85 MJ/m³, to within about 0.16 from the k-points and how they are summed.", "In meV per magnetic atom, the energy along a less that along c is made of +0.0350 from spin–orbit coupling in second variation with smearing, +0.0210 from removing the smearing and +0.0004 from the dipolar fields between the atoms (without a sample's shape). Half the change in each element's spin–orbit energy is Co +0.0322. That would add up to the first part if second order were exact.", "Orbital moments are means over a site's atoms, projected on orthogonalised (Löwdin) atomic orbitals, in second variation, and positive where parallel to the atom's spin.", "The dipolar part is summed over the spin density of the run without spin–orbit coupling. It leaves out each atom's field on itself, taking an atom to be all the points that lie nearest to it.", "In its projected form, r²SCAN sees the spin density only along the direction that is being tested, so a tilt of the spins away from that direction has no exchange field.", "The finest k-mesh has 54,675 points. The directions' energies are summed on it by tetrahedra, which have no smearing but converge more slowly with the k-mesh. The density, the spin and orbital moments and the elements' shares have a Gaussian smearing of 0.1 eV. The PAW data and the cutoff, of 561 eV, are the defaults of the DFT code.", "The remaining notes are on the crystal's structure and ground state.", "The crystal lies 34 meV per atom above another structure of this formula, one from the Materials Project in space group Im-3m."]}, "run_times": {"this_property": ["r²SCAN single point (2 atoms, 2,025 k-points, spin-polarised): 6 s on 4 vCPUs (Intel Xeon).", "NumPy and SciPy, dipolar sum over the spin density: 1 s on 4 vCPUs (Intel Xeon).", "r²SCAN single point with force-theorem magnetic anisotropy, continued from the converged state, 2 runs (2 atoms, 2,025 k-points, spin-polarised): 48 s (16,200-point k-mesh for the non-self-consistent bands) and 81 s (54,675-point k-mesh for the non-self-consistent bands) on 4 vCPUs (Intel Xeon).", "Together these used 9.1 vCPU-minutes."]}}